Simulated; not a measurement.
{"formula": "PbMgCdBr6", "space_group": "P-31c", "property": "relaxed structure and formation energy", "method": {"name": "r²SCAN+rVV10", "program": "dft"}, "notes": ["A learned potential took the relaxation's first steps, and DFT finished it. No distortion of lower symmetry was looked for, except any that an order of spins or orbitals brings, so the crystal may be unstable against one.", "The values with spin–orbit coupling rest on a further run, with no atom moved. All the others leave it out. In our tests on four compounds of Pb, formation energies lay 0.12 eV per atom below measured enthalpies on average without the coupling, and 0.03 below with it.", "The hull is built from a list of measured and predicted phases of these elements, in the same method. Most of those were relaxed by a learned potential and then loosely by DFT, which in a few left the potential's cell as it was.", "Without spin–orbit coupling, which lowers free atoms of Tl, Pb, Bi and Po, the cohesive energy is too high.", "Our list of phases has no other structure of this formula, so none was compared.", "Without spin–orbit coupling, the gap in r²SCAN+rVV10 of a halide of Tl or Pb is typically about 10% too narrow.", "With spin–orbit coupling a gap in r²SCAN+rVV10 is usually too narrow, so it needn't be nearer the real one than the gap without."], "values": {"formation_energy_eV_per_atom": -1.234, "energy_above_hull_meV_per_atom": 38, "cohesive_energy_eV_per_atom": 2.92, "band_gap_eV": 3.5, "gap_is_direct": false, "least_direct_gap_eV": 3.56, "density_g_per_cm3": 5.02, "volume_Å3_per_atom": 30.23, "magnetic_order": "none", "formation_energy_with_spin_orbit_eV_per_atom": -1.199, "band_gap_with_spin_orbit_eV": 2.84, "least_direct_gap_with_spin_orbit_eV": 2.87, "dimensions_of_bonding": 3, "is_polar": false, "nearest_neighbours_Å": {"Mg–Br": 2.67, "Cd–Br": 2.76, "Pb–Br": 3.03}, "neighbours": {"Pb": "6 Br at 3.03 Å [PbBr₆ octahedron]", "Mg": "6 Br at 2.67 Å [MgBr₆ octahedron, angles 86 to 94°]", "Cd": "6 Br at 2.76 Å [CdBr₆ octahedron, angles 83 to 94°]", "Br": "1 Mg at 2.67 Å, 1 Cd at 2.76 Å and 1 Pb at 3.03 Å"}, "lowest_mixture_of_other_formulas": [{"formula": "CdBr2", "space_group": "P6_3mc", "share_of_atoms": 0.333, "formation_energy_eV_per_atom": -1.048, "structure_is_from": "the Materials Project"}, {"formula": "MgBr2", "space_group": "P-3m1", "share_of_atoms": 0.333, "formation_energy_eV_per_atom": -1.71, "structure_is_from": "the Materials Project"}, {"formula": "PbBr2", "space_group": "Pnma", "share_of_atoms": 0.333, "formation_energy_eV_per_atom": -1.055, "structure_is_from": "the Materials Project"}], "energy_above_that_mixture_meV_per_atom": 38}, "structure": {"cell": {"a": 6.967, "c": 12.947}, "sites": [["Pb", "2b", 0, 0, 0], ["Mg", "2c", "1/3", "2/3", 0.25], ["Cd", "2d", "2/3", "1/3", 0.25], ["Br", "12i", 0.0102, 0.3653, 0.1305]], "relaxed_in": "r²SCAN+rVV10", "before_relaxation": {"source": "a calculated one from the Alexandria database", "space_group": "P-31c", "cell": {"a": 7.069, "c": 13.176}, "sites": [["Pb", "2b", 0, 0, 0], ["Mg", "2c", "1/3", "2/3", 0.25], ["Cd", "2d", "2/3", "1/3", 0.25], ["Br", "12i", 0.0111, 0.3644, 0.1318]]}}, "notes_on_the_results": {"notes": ["Through its 6 Br, Pb shares corners with 6 Mg and 6 Cd. Through its 6 Br, Mg shares edges with 3 Cd, and corners with 6 Pb. Through its 6 Br, Cd shares edges with 3 Mg, and corners with 6 Pb.", "The formation energy is relative to fcc Pb, hcp Mg, hcp Cd and solid Br₂.", "No moments survive from a start with parallel spins.", "The band gap is indirect, from a point near k = (0.33, 0.33, 0.25) to M. The least direct gap lies at a point near k = (0.33, 0.33, 0.42). Here k is in the reciprocal axes of the conventional cell."], "on_the_method": {"known_error": "On compounds with a large volume per atom in our tests, it missed measured formation enthalpies by 0.06 eV per atom and volumes by 1.7% on average. Its competing phases and elements may have used any of our builds. Put on one zero, their energies agreed within 0.13 meV per atom in nine of ten, but about one magnetic run in fifty ended in another state."}}, "run_times": {"relaxation_and_ground_state": ["The learned potential PET-MAD, first guess at the structure, which DFT may not use (18 atoms): 16 s on 4 vCPUs (Intel Xeon).", "r²SCAN+rVV10 single point, 3 runs (18 atoms): from 12 s (12 k-points) to 36 s (32 k-points, spin-polarised) on 4 vCPUs (Intel Xeon), summing to 74 s.", "r²SCAN+rVV10 relaxation (18 atoms, 32 k-points, 5 steps): 8 s on 16 vCPUs (Intel Xeon).", "r²SCAN+rVV10 single point with band energies, 3 runs (18 atoms, 32 k-points): from 20 s (bands at 32 k-points) to 42 s (bands at 42 k-points) on 16 vCPUs (Intel Xeon), summing to 85 s.", "r²SCAN+rVV10+SOC single point with band energies, 2 runs (18 atoms, 12 k-points): 9 s (with a search for the band edges over many further k-points) and 19 s (bands at 10 k-points) on 16 vCPUs.", "Together these used 38 vCPU-minutes."]}}